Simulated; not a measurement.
{"formula": "C8H7O9Tb", "space_group": "P-1", "property": "relaxed structure and formation energy", "method": {"name": "r²SCAN+rVV10", "program": "our DFT code", "known_error": "On molecular and organic crystals with hydrogen in our tests, none with a Hubbard U, it put 14 formation energies 0.1 eV per atom below their measured enthalpies, and made volumes 5% too small, on average. Its competing phases and elements may have used any of our builds. Put on one zero, their energies agreed within 0.13 meV per atom in nine of ten, but about one magnetic run in fifty ended in another state."}, "notes": ["The hull is built from a list of measured and predicted phases of these elements, in the same method. Most of those were relaxed by a learned potential and then loosely by DFT, which in a few left the potential's cell as it was.", "The formation energy leaves out zero-point energy, which matters with so much hydrogen.", "An organic compound can lie far above the hull and still keep, since its bonds change only over high barriers.", "The groups are judged by their atoms' distances, and leave out bonds to metals.", "A label such as H1 counts that element's sites, in the structure's order.", "Our list of phases has no other structure of this formula, so none was compared.", "Tb is calculated as trivalent, with its 4f electrons held in the core, so their moment and levels are left out. Its PAW file is pslibrary's, regenerated with an added f projector that was set by agreement with VASP.", "Holding 4f in the core leaves false steps in formation energy from one lanthanide to the next. In our tests against measurement, and relative to La₂O₃, the sesquioxides in plain r²SCAN are bound too weakly by 0.4 eV for each Pr, 0.25 for Nd and 0.1 for Sm, and too strongly by up to 0.1 for Tb to Er and 0.2 for Tm. Gd's and Lu's, with 4f in the valence, are 0.15 and 0.2 too weak on that scale. The steps are smaller in alloys. The energy above the hull mostly cancels these steps. A frozen 4f shell overstates the lanthanides' contraction. In our r²SCAN tests against measured cells, insulators' volumes were typically 2% too large with Pr or Nd and 1 to 2% too small with Dy to Tm, against 0.5% too large with Y, La or Lu. Tb's filled 4f level can really lie above the anions' bands, and narrow the gap greatly. Tb₂O₃'s measured optical gap is 3.8 eV (quoted by Gillen et al., arXiv:1208.0503), while in our test HSE06 gave 5.1 with Tb's 4f shell frozen.", "The gap in r²SCAN+rVV10 is usually too narrow, unless a real 4f level lies inside it."], "values": {"formation_energy_eV_per_atom": -1.101, "energy_above_hull_meV_per_atom": 125, "band_gap_eV": 4.82, "gap_is_direct": false, "least_direct_gap_eV": 4.84, "density_g_per_cm3": 2.93, "volume_Å3_per_atom": 9.19, "magnetic_order_without_4f_moments": "none", "covalent_groups_of_non_metals_per_formula_unit": {"C8H5O8": 1, "H2O": 1}, "dimensions_of_bonding": 3, "is_polar": false, "nearest_neighbours_Å": {"H–O": 0.98, "H–C": 1.09, "C–O": 1.23, "Tb–O": 2.28}, "neighbours": {"Tb": "9 O at 2.28 to 2.72 Å", "H1, H3, H4 and H5": "1 C at 1.09 to 1.10 Å", "H2": "1 O at 1.04 Å, facing 1 O at 1.44 Å (O–H···O 171°)", "H6 and H7": "1 O at 0.98 Å, facing 1 O at 1.79 Å (O–H···O 159 to 176°)", "C1, C3, C5 and C8": "2 O at 1.23 to 1.30 Å (121 to 126° apart) and 1 C at 1.49 to 1.51 Å", "C2, C4, C6 and C7": "1 H at 1.09 to 1.10 Å and 3 C at 1.49 to 1.56 Å", "O1, O4, O5 and O6": "1 C at 1.23 to 1.27 Å and 1 Tb at 2.28 to 2.40 Å", "O2 and O7": "1 C at 1.26 to 1.27 Å and 2 Tb (1 at 2.33 to 2.41 and 1 at 2.69 to 2.72 Å)", "O3": "1 H at 1.04 Å and 1 C at 1.30 Å", "O8": "1 C at 1.26 Å", "O9": "2 H at 0.98 Å (103° apart) and 1 Tb at 2.35 Å"}, "shortest_distances_of_other_pairs_Å": {"Tb–C": 2.93}, "lowest_mixture_of_other_formulas": [{"formula": "H2O", "space_group": "R-3", "share_of_atoms": 0.42, "formation_energy_eV_per_atom": -1.067, "structure_is_from": "the Materials Project"}, {"formula": "Tb2(CO3)3", "space_group": "I2_13", "share_of_atoms": 0.28, "formation_energy_eV_per_atom": -2.482, "structure_is_by_analogy": true}, {"formula": "C", "share_of_atoms": 0.24}, {"formula": "CO2", "space_group": "Pa-3", "share_of_atoms": 0.06, "formation_energy_eV_per_atom": -1.384, "structure_is_from": "the Materials Project"}], "energy_above_that_mixture_meV_per_atom": 125}, "structure": {"cell": {"a": 6.96, "b": 7.861, "c": 9.117, "alpha": 68.09, "beta": 86.18, "gamma": 83.62}, "sites": [["Tb", "2i", 0.2426, 0.0097, 0.3667], ["H", "2i", 0.0481, 0.6767, 0.2424], ["H", "2i", 0.2366, 0.7005, 0.0349], ["H", "2i", 0.2553, 0.4669, 0.8983], ["H", "2i", 0.3278, 0.0824, 0.8646], ["H", "2i", 0.3628, 0.4377, 0.581], ["H", "2i", 0.4165, 0.3533, 0.1753], ["H", "2i", 0.5703, 0.2254, 0.2878], ["C", "2i", 0.035, 0.2014, 1.0016], ["C", "2i", 0.0805, 0.2912, 0.828], ["C", "2i", 0.1162, 0.6499, 0.6915], ["C", "2i", 0.202, 0.4591, 0.7909], ["C", "2i", 0.2291, 0.1196, 0.6408], ["C", "2i", 0.2533, 0.1928, 0.7672], ["C", "2i", 0.3605, 0.3704, 0.7098], ["C", "2i", 0.4365, 0.6662, 0.2326], ["O", "2i", 0.0601, 0.3048, 0.2949], ["O", "2i", 0.0677, 0.0841, 0.6105], ["O", "2i", 0.1405, 0.777, 0.9458], ["O", "2i", 0.165, 0.1141, 0.0931], ["O", "2i", 0.2384, 0.7524, 0.601], ["O", "2i", 0.3236, 0.7754, 0.2766], ["O", "2i", 0.38, 0.0982, 0.5609], ["O", "2i", 0.3903, 0.5942, 0.1389], ["O", "2i", 0.4632, 0.2231, 0.2242]], "relaxed_in": "r²SCAN+rVV10", "before_relaxation": {"source": "a measured one from the Crystallography Open Database", "space_group": "P-1", "cell": {"a": 7.086, "b": 7.976, "c": 9.202, "alpha": 67.83, "beta": 86.06, "gamma": 82.82}, "sites": [["Tb", "2i", 0.2374, 0.0125, 0.3638], ["H", "2i", 0.0318, 0.6728, 0.2445], ["H", "2i", 0.2092, 0.7163, 0.0301], ["H", "2i", 0.2488, 0.4597, 0.8827], ["H", "2i", 0.3137, 0.0969, 0.8561], ["H", "2i", 0.3595, 0.4247, 0.5933], ["H", "2i", 0.4079, 0.3321, 0.2038], ["H", "2i", 0.4952, 0.2079, 0.1391], ["C", "2i", 0.0343, 0.2097, 0.9956], ["C", "2i", 0.0799, 0.2967, 0.8215], ["C", "2i", 0.1207, 0.649, 0.6849], ["C", "2i", 0.203, 0.4596, 0.7847], ["C", "2i", 0.2241, 0.1191, 0.6408], ["C", "2i", 0.2505, 0.1924, 0.7657], ["C", "2i", 0.3597, 0.3656, 0.708], ["C", "2i", 0.4417, 0.6742, 0.2315], ["O", "2i", 0.0527, 0.3034, 0.3004], ["O", "2i", 0.065, 0.0807, 0.617], ["O", "2i", 0.1397, 0.7668, 0.9547], ["O", "2i", 0.161, 0.126, 0.0881], ["O", "2i", 0.2401, 0.7496, 0.595], ["O", "2i", 0.3306, 0.7876, 0.2678], ["O", "2i", 0.3702, 0.0981, 0.5589], ["O", "2i", 0.3965, 0.5973, 0.144], ["O", "2i", 0.4596, 0.2222, 0.2253]]}}, "measured": ["The calculation began from the structure of COD 7234023 (Wang et al., CrystEngComm, 2019, doi:10.1039/C9CE01337G)."], "notes_on_the_results": {"notes": ["DFT reaches this structure both by itself and after a learned potential has taken the relaxation's first steps. No distortion of lower symmetry was looked for, except any that an order of spins or orbitals brings, so the crystal may be unstable against one.", "Through its 9 O, Tb shares edges with 2 Tb. That count leaves out C.", "The formation energy is relative to hcp Tb (taken without spin, though weak 5d moments would lower that metal by about 20 meV per atom in r²SCAN with 4f frozen), H₂ molecules, graphite and O₂ molecules.", "No moments survive from a start with parallel spins.", "The band gap is indirect, from Γ to the zone-boundary point k = (0, 0, 0.5). The least direct gap lies at the zone-boundary point k = (0, 0, 0.5). Here k is in the reciprocal axes of the conventional cell."]}, "run_times": {"relaxation_and_ground_state": ["The learned potential PET-OMat, first guess at the structure, which DFT may not use (50 atoms): 16 s on 4 vCPUs (Intel Xeon).", "Our DFT code, r²SCAN+rVV10 single point, 3 runs (50 atoms): from 15 s (24 k-points, spin-polarised) to 25 s (96 k-points) on 16 vCPUs (AMD EPYC), summing to 57 s.", "Our DFT code, r²SCAN+rVV10 relaxation, 3 runs (50 atoms): from 12 s (24 k-points, 2 steps) to 75 s (3×3×3 k-mesh, 20 steps) on 16 vCPUs (AMD EPYC), summing to 2.2 min.", "Our DFT code, r²SCAN+rVV10 single point with band energies, 2 runs (50 atoms, 24 k-points): 12 s (bands at 14 k-points) and 26 s (bands at 107 k-points) on 16 vCPUs (AMD EPYC).", "Together these used 61 vCPU-minutes."]}}